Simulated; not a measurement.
{"property": "XPS core-level shifts at a defect", "host": "anatase TiO₂", "formula": "TiO2", "space_group": "I4_1/amd", "defect": "Ge on a site of Ti", "symbol": "Ge_Ti(0)", "charge": 0, "series": ["Core-level shifts of the host's atoms around a guest on a site of Ti in anatase TiO₂"], "method": "Every value is calculated by DFT, and not measured, in the plane-wave PAW program VASP 6.6.1. The cell has 162 sites, on a lattice from r²SCAN in our DFT code, with one mean-value k-point, a cutoff of 410 eV, a finer grid for the density than usual and the PAW files Ge_d_GW, O and Ti_sv. The start is the lowest state of this charge in an earlier search of many sites, shapes and spins, in r²SCAN and HSE06. Its relaxation is in the meta-GGA r²SCAN, as a closed shell. That state's bonds, charges and core levels are used to choose at most three atoms, within 5.5 Å of the defect. On that structure, r²SCAN, the screened hybrid HSE06 and the GGA PBEsol give each one's binding energy as the difference of two total energies (ΔSCF), without and with a whole core hole. Its electron leaves the cell, the valence electrons relax, and the atoms and the other core electrons are held. The hole has no spin, and there is no spin–orbit coupling. Such an energy holds a constant of the PAW file, so only its shift is given, from a reference in the same supercell. Our own code aligns each cell with the perfect one by its far atoms' core levels, and takes out the potential of a charged defect's images, as Kumagai and Oba's point charges (Phys. Rev. B 89, 195205) in the crystal's calculated static permittivity. Bader charges are from critic2, with the smooth valence density summed in the whole density's basins, so they can differ from all-electron ones. The warm-ups start from neutral atoms' density, which in a charged cell draws a harmless warning from VASP's mixer (BRMIX).", "definitions": "A positive shift is to a higher binding energy. It's that between two peaks of one sample, with one Fermi level, in the limit of few defects. A defect that moves the Fermi level also moves all the peaks together, which isn't counted. A charged defect's own potential is counted, with no screening by free carriers or by a nearby defect of the other sign. The initial-state part is from the Kohn–Sham core level in the ground state, and the screening part is the rest, which is negative where the electrons screen the hole better than at the reference. The final state is the one that an SCF with a closed shell reached, and there are no satellites, widths or intensities. Few atoms lie beside a dilute defect, so a shift doesn't show that its peak could be seen. A small v is a vacancy.", "lab_check": "This method missed its lab check, whose mark was a mean miss of 25%. On 36 shifts of a host's atom with one or two known bonds changed, r²SCAN's mean miss was 0.63 eV, or 56% of the measured shifts' mean size (59% in HSE06 and 52% in PBEsol). Of the 34 that were measured at 0.3 eV or more, it gave 33 the right sign and 1 almost no shift, but it gave the smaller shift of Si–H in silicon the wrong sign. All are lines of O, C, Si, Ge or As, so no metal's line was checked, and none was measured at a lone defect in a bulk crystal. They are of the same bond at a surface, at an interface or in a film, where its strain, screening and charge differ. Our shift was too large in 13 of the 14 where our defect was charged (mostly O–H), and too small in 15 of the 22 where it was neutral. On 6 shifts between two forms of a guest, mostly in heavily doped or implanted samples, r²SCAN's mean miss was 2.55 eV (89%), with every sign right. Most of that miss is from two shifts in SiO₂ between forms of opposite charge, which it made about 2.5 times too large.", "known_error": "In our tests in r²SCAN, a cell about twice as large moved 35 shifts at 16 charged defects by a mean 0.02 eV (1.5% of their mean size) and at most 0.08, and 12 shifts at 6 neutral ones by a mean 0.04 eV (6%) and at most 0.15, at a deep defect in silicon. A cutoff of 600 eV with harder PAW files for the light elements moved 20 shifts by a mean 0.01 eV (0.7%). Like atoms' core levels in the perfect cells differ by up to 0.04 eV, and mostly by under 0.01, so a shift of under 0.1 eV means little. Searching 47 defects again, with three times the random moves, found a state that was over 0.1 eV lower at 5 of their 154 stable charges (3%), all in oxides.", "notes": ["Ge's own line isn't given, as this defect is the reference for Ge's other forms in this crystal."], "lines": [{"line": "O 1s", "atom": "O6", "which": "the O whose bonds the defect changes most, or one of several such, which is on or near a site of its own, 1.9 Å from the nearest part of the defect", "neighbours_in_r²SCAN": "1 Ge at 1.89 Å and 2 Ti at 1.92 to 2.03 Å", "Bader_charge_in_r²SCAN_e": -1.21, "against": "the line of O in the perfect crystal", "shift_eV": {"r²SCAN": 0.1, "HSE06": 0.07, "PBEsol": 0.1}, "agreement_between_methods": "The three methods agree that it's within 0.1 eV of zero. They span 0.03 eV.", "parts_in_r²SCAN_eV": {"initial_state": -0.04, "screening": 0.14}, "alignment_and_images_included_in_r²SCAN_eV": -0.04, "reference_sites_in_r²SCAN": [{"neighbours": "3 Ti at 1.93 to 1.99 Å", "Bader_charge_e": -1.17}]}, {"line": "Ti 2p", "atom": "Ti8", "which": "of the Ti at and around the defect, the one with the largest initial-state shift, which is on or near a site of its own, 3.0 Å from the nearest part of the defect", "neighbours_in_r²SCAN": "6 O at 1.91 to 2.03 Å", "Bader_charge_in_r²SCAN_e": 2.34, "against": "the line of Ti in the perfect crystal", "shift_eV": {"r²SCAN": -0.04, "HSE06": -0.05, "PBEsol": -0.04}, "agreement_between_methods": "The three methods agree that it's within 0.1 eV of zero. They span 0.01 eV.", "parts_in_r²SCAN_eV": {"initial_state": -0.03, "screening": -0.01}, "alignment_and_images_included_in_r²SCAN_eV": -0.04, "reference_sites_in_r²SCAN": [{"neighbours": "6 O at 1.93 to 1.99 Å", "Bader_charge_e": 2.34}]}], "structure_in_r²SCAN": {"shape": "One Ge lies on a 6-fold site of Ti, with 6 O at 1.89 to 1.90 Å.", "largest_force_eV_per_Å": 0.02, "triplet_above_the_closed_shell_at_this_structure_and_k_point_eV": 2.88, "nearest_and_most_shifted_atoms": {"columns": "atom, x, y and z (Å from the defect's middle), Bader charge (e), and initial-state shift (eV; O 1s and Ti 2p) from its own site in the perfect crystal, or for one of the defect's own atoms from its reference", "rows": ["Ge1 0.000 0.000 0.000 +2.57 –", "O2 -0.001 0.000 -1.892 -1.20 +0.01", "O3 -0.001 0.001 1.893 -1.21 +0.01", "O4 -0.002 1.859 -0.363 -1.21 -0.04", "O5 1.859 0.001 0.365 -1.21 -0.03", "O6 -0.002 -1.860 -0.362 -1.21 -0.04", "O7 -1.860 0.002 0.365 -1.21 -0.03", "Ti8 -0.002 -1.888 -2.392 +2.34 -0.03", "Ti9 1.886 0.001 2.394 +2.34 -0.03", "Ti10 -0.005 1.888 -2.396 +2.34 -0.02", "Ti11 -1.889 0.004 2.398 +2.34 -0.02", "Ti12 0.000 3.732 0.021 +2.34 -0.01", "Ti13 -3.733 -0.002 -0.019 +2.34 -0.01", "Ti14 3.736 0.001 -0.017 +2.34 -0.01", "Ti15 -0.002 -3.737 0.019 +2.34 -0.01", "O16 1.890 -1.885 -2.801 -1.17 -0.01", "O17 -0.002 3.746 -1.961 -1.17 +0.06", "O18 -3.747 0.001 1.963 -1.17 +0.06", "O19 3.747 -0.001 1.963 -1.17 +0.06", "O20 0.000 -3.748 -1.961 -1.17 +0.06"]}, "primitive_cell_Å": ["-3.7775 0.0000 0.0000", "0.0000 -3.7775 0.0000", "1.8888 1.8888 4.7904"], "supercell_matrix": [[2, -1, 2], [1, -2, -2], [4, 1, 1]], "nearest_image_Å": 12.8}, "run_times": ["r²SCAN relaxation in VASP, with core levels and a triplet's single point (162 atoms): 831 s on 16 vCPUs (AMD EPYC).", "r²SCAN relaxation of the perfect cell in VASP, with core levels (162 atoms): 379 s on 16 vCPUs (AMD EPYC).", "r²SCAN single point in VASP, and its Bader charges in critic2, 2 runs (162 atoms): 348 to 553 s each on 16 vCPUs (AMD EPYC).", "r²SCAN single points without a core hole and with each, in VASP, from a semilocal warm-up, 3 runs (162 atoms): 546 to 1,821 s each on 16 vCPUs (AMD EPYC).", "HSE06 single point without a core hole, in VASP, from a semilocal warm-up, 2 runs (162 atoms): 2,339 to 2,872 s each on 16 vCPUs (AMD EPYC).", "HSE06 single point with a core hole, in VASP, from a semilocal warm-up, 4 runs (162 atoms): 2,909 to 4,325 s each on 16 vCPUs (AMD EPYC, Intel Xeon).", "PBEsol single points without a core hole and with each, in VASP, from a semilocal warm-up, 3 runs (162 atoms): 347 to 888 s each on 16 vCPUs (AMD EPYC).", "PBEsol single point without a core hole, in VASP, from a semilocal warm-up (162 atoms): 255 s on 16 vCPUs (AMD EPYC)."]}